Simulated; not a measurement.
{"formula": "MgZnSe2", "space_group": "P3m1", "property": "point defect", "of": {"defect": "F on Se's site", "site": ["Se", "1b", "1/3", "2/3", 0.1341]}, "method": {"name": "r²SCAN+rVV10 supercell at one k-point, searched from several starting structures in PBEsol, corrected for its size, and set against HSE06's band edges", "program": "VASP 6.6.1, with our DFT code for the band edges and the permittivity, and pydefect 0.10.1 for the correction"}, "notes": ["Charges from +1 to −1 were calculated, in a supercell of 48 atoms whose images lie 10.6 Å apart. There, at one mean-value k-point, away from Γ, VASP relaxed twelve defect structures with PBEsol, and then, with r²SCAN+rVV10, the best at each charge that the defect held. A relaxation stops, often at its first step in the second functional, once it is predicted to gain under 4 meV more in the first or 8 meV in the second, and that gain is counted. One that runs out of steps may have up to 50 meV left. The size correction (after Kumagai and Oba) uses a static permittivity of 8.0 to 8.1 by axis. Of two sites it is on the one that is lowest at a charge of +1, by 0.88 eV in PBEsol. Its other charges were started only there, and on another site its levels may differ.", "The remaining notes are on the crystal's structure and ground state.", "The gap in r²SCAN+rVV10 is typically 20 to 30% too narrow, by our tests."], "caution": "Some of these results are doubtful; see the notes after them.", "structure": {"cell": {"a": 4.086, "c": 6.706}, "sites": [["Mg", "1a", 0, 0, 0], ["Zn", "1b", "1/3", "2/3", 0.4989], ["Se", "1a", 0, 0, 0.6157], ["Se", "1b", "1/3", "2/3", 0.1341]], "relaxed_in": "r²SCAN+rVV10", "starting_structure": "a calculated one from the Open Quantum Materials Database"}, "values": {"host_band_gap_eV": 2.77, "stable_charges": [1, -1], "transition_levels": [{"charges": "+1/-1", "above_valence_band_eV": 2.46, "below_conduction_band_eV": 0.31}], "formation_energy_with_fermi_level_at_valence_band_top_eV": {"+1": -0.51, "0": 2.08, "-1": 4.42}, "formation_energy_with_fermi_level_in_mid_gap_eV": 0.88, "growth_for_these_energies": {"favours_the_defect": "most", "chemical_potentials_from_elements_at_0_K_eV": {"F": -5.16, "Se": -1.66}, "in_equilibrium_with": ["the phases into which the crystal would decompose, in its place", "elemental Zn", "solid MgSe from the Materials Project", "solid ZnSe from the Materials Project", "solid MgF₂ from the Materials Project"]}, "capture_of_a_carrier": {"charge_before": -1, "captures": "hole", "zero_phonon_line_eV": 2.34, "relaxation_energy_eV": 1.07, "mean_phonon_energy_meV": 24, "huang_rhys_factor": 44.3, "classical_barrier_to_nonradiative_capture_eV": 0.38, "emission_peak_if_radiative_eV": 1.27, "emission_width_at_300_K_eV": 0.57}}, "ground_state": {"method": "r²SCAN+rVV10", "program": "our DFT code", "energy_above_hull_meV_per_atom": 33, "magnetic_order": "none"}, "notes_on_the_results": {"notes": ["Aligned by the mean electrostatic potential, HSE06's valence-band top lies 0.33 eV below r²SCAN+rVV10's, and its conduction-band bottom 0.21 eV above r²SCAN+rVV10's, whose gap is 2.23 eV with the supercell's settings. Unless it is said below, a deep level stays put while those edges move, so its depth changes by that edge's shift.", "The level (+1/−1) takes more than one electron at once (negative U), and there the charge 0 lies 0.12 eV higher.", "At a charge of +1, it has 3 Mg at 2.08 Å, where Se had 1 Zn at 2.45 Å and 3 Mg at 2.52 Å (of which 1 Zn is now 3.94 Å away), and lies 0.7 Å off the site, and one Zn atom has moved 0.8 Å away from the defect's site. At a charge of −1, it has 3 Mg at 1.97 to 2.07 Å, where Se had 1 Zn at 2.45 Å and 3 Mg at 2.52 Å (of which 1 Zn is now 3.11 Å away), and lies 1.2 Å off the site, and one Zn atom has moved 0.7 Å towards the defect's site.", "These energies put the crystal 33 meV per atom above its competing phases of other formulas, so it is taken as level with them, which narrows the chemical potentials' range or fixes them.", "At a charge of −1 the defect can capture a hole from the valence-band top, which frees 2.34 eV. The atoms then move, by 6.4 amu^½ Å in mass-weighted distance, and give 1.07 eV to phonons, so the emission peaks at 1.27 eV. Of that relaxation, 0.12 eV is the correction for the cell's size, mostly for the ions' polarisation beyond it. The motion and its forces are only those within the cell. By the forces that set off that motion, the phonons' mean energy is 24 meV, and so the Huang–Rhys factor is 44. That makes the band 0.38 eV wide at half its height in the cold, and 0.57 eV at 300 K. The two states' parabolas cross 0.38 eV up, which is the classical barrier to capture without light. Any error in HSE06's gap passes into these energies. This capture is at the level (0/−1), 2.34 eV above the valence-band top and 0.43 eV below the conduction-band bottom. That isn't among the levels above, since the state at a charge of 0 misses being stable by 0.12 eV where it comes nearest. In that state, with one unpaired electron and 45% of the atoms' spin on one Zn, it has 3 Mg at 2.04 Å, where Se had 1 Zn at 2.45 Å and 3 Mg at 2.52 Å (of which 1 Zn is now 3.26 Å away), and lies 0.9 Å off the site. Stiff modes rule the phonons' mean energy, so the Huang–Rhys factor is a lower bound. In our tests in GaN, this method's emission peaks were 0.15 to 0.9 eV too low.", "F₂ is taken as no richer than at 1000 K and 1 bar, and all else is at 0 K. With the Fermi level less than 0.51 eV above the valence-band top its energy is below zero, so it would form until it had pushed the Fermi level back.", "Only the nearest neighbours are listed, so longer bonds may be left out. HSE06 often makes so wide a gap too narrow, by a few tenths of an eV or, in the widest, by over 2 eV, so levels may lie further from one edge or both than is given, and one just inside the true gap may be missed. The edges' error also passes into the formation energies of charged states, and of those with a shallow or localised carrier.", "The remaining notes are on the crystal's structure and ground state.", "Another structure of this formula, one from Alexandria in space group Pna2_1, lies 9 meV per atom below the crystal."], "on_the_method": {"known_error": "Twenty donors' levels were 0.15 eV from measured ones on average, but the seven deeper than 0.1 eV were 0.4 off and the worst 1.4; formation energies were 0.5 eV off for Schottky and Frenkel pairs, nearly all in halides, and a like calculation of neutral oxygen vacancies was 0.8 eV off."}}, "run_times": {"this_property": ["Our DFT code, r²SCAN single point, 2 runs (4 atoms): 5 s (450 k-points) and 6 s (144 k-points) on 4 vCPUs (AMD EPYC).", "Our DFT code, r²SCAN single point with band energies, 2 runs (4 atoms, 144 k-points): 4 s (bands at 4 k-points) and 6 s (bands at 82 k-points) on 4 vCPUs (AMD EPYC).", "Our DFT code, HSE06 single point (4 atoms, 144 k-points): 14 s on 16 vCPUs (AMD EPYC).", "Our DFT code, r²SCAN single point with band energies (4 atoms, 240 k-points, bands at 4 k-points): 7 s on 4 vCPUs (AMD EPYC).", "Our DFT code, r²SCAN DFPT Γ-point phonons, permittivity and Born charges with their ground state (4 atoms, 196 k-points, further k-points of its own for the field's response): 58 s on 4 vCPUs (AMD EPYC).", "pydefect, finite-size charge corrections, 12 runs: 2 to 3 s each on 4 vCPUs (AMD EPYC), summing to 25 s.", "Its runs, timed or not, include those on the perfect crystal, and any on an element, but not those behind its hull of competing phases."]}}